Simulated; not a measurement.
{"formula": "ZnIn3", "space_group": "P4/mmm", "property": "plasma frequency and Fermi velocity", "method": {"name": "r²SCAN", "program": "The DFT code and BoltzTraP2 26.3.1", "known_error": "In our tests on 28 metals, its plasma frequencies missed the measured ones by 13% in the median and were mostly too high, most of all in the magnets Fe and FeSn, at 1.7 and 2.6 times the measured."}, "notes": ["BoltzTraP2 interpolated the bands from 3528 irreducible k-points. The sums over the Fermi surface are at 300 K, without spin–orbit coupling. The plasma frequency is Drude's, unscreened. All electrons are taken to have one mean free path λ, which isn't calculated. Correlations that make electrons heavier are left out."], "caution": "The crystal's structure or ground state is in some doubt; see the notes after the results.", "values": {"plasma_frequency_eV": 9.74, "rms_fermi_velocity_1e5_m_per_s": 14.9, "resistivity_times_mean_free_path_1e-16_ohm_m2": 7.99, "lowest_plasma_frequency_eV": 9.15, "highest_plasma_frequency_eV": 10.03, "resistivity_times_mean_free_path_along_best_axis_1e-16_ohm_m2": 7.67, "resistivity_times_mean_free_path_along_worst_axis_1e-16_ohm_m2": 8.73}, "structure": {"cell": {"a": 3.242, "c": 8.861}, "sites": [["Zn", "1a", 0, 0, 0], ["In", "1b", 0, 0, 0.5], ["In", "2h", 0.5, 0.5, 0.2172]], "relaxed_in": "r²SCAN", "starting_structure": "a calculated one from the Alexandria database"}, "ground_state": {"method": "r²SCAN", "program": "dft", "energy_above_hull_meV_per_atom": 75, "magnetic_order": "none"}, "notes_on_the_results": {"notes": ["The plasma frequency is 10.03 eV in the ab plane and 9.15 along c, with a root mean square of 9.74. On their own k-mesh, these sums have 0.38 states per eV and atom at the Fermi level.", "The resistivity times λ is 7.67 × 10⁻¹⁶ Ω m² in the ab plane and 8.73 along c, with a harmonic mean of 7.99.", "The remaining notes are on the crystal's structure and ground state.", "The crystal's relaxation moved far from the starting structure.", "Another structure of this formula, one from Alexandria in space group R-3m, lies 15 meV per atom below the crystal."]}, "run_times": {"this_property": ["r²SCAN single point with band energies, 7 runs (4 atoms, 432 k-points): from 11 s (bands at 216 k-points) to 31 s (bands at 528 k-points) on 4 vCPUs (Intel Xeon), summing to 2.0 min.", "r²SCAN single point with band energies, 3 runs (4 atoms, 432 k-points): from 9 s (bands at 1,320 k-points) to 20 s (bands at 1,764 k-points) on 16 vCPUs, summing to 38 s.", "BoltzTraP2, band interpolation and Boltzmann transport, 4 runs (4 atoms, 7 bands): from 10 s (216 irreducible k-points) to 23 s (1,320 irreducible k-points) on 4 vCPUs (Intel Xeon), summing to 60 s.", "BoltzTraP2, band interpolation and Boltzmann transport (4 atoms, 7 bands, 3,528 irreducible k-points): 76 s on 32 vCPUs (Intel Xeon).", "Together these used 63 vCPU-minutes."]}}